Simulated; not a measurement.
{"formula": "Sr2AsN2", "space_group": "C2/m", "property": "electric field gradients and quadrupole couplings", "method": {"name": "r²SCAN", "program": "dft", "known_error": "In our tests on 74 crystals, none a known magnet or with a U, 83 quadrupole couplings lay typically 10% from the measured ones, but small ones can be far off, and in four salts with nearly degenerate d orbitals Fe's Mössbauer splittings were mostly 1.6 to 3 times too large."}, "notes": ["The gradients are for atoms at rest. Vzz is the tensor's principal value of largest size. A coupling is the size of eQVzz/h, for the isotope's tabulated quadrupole moment Q (Stone, IAEA, INDC(NDS)-0833, 2021).", "The gradients are those of the magnetic state, whose order, uneven filling of the orbitals or slight distortion can give a site a gradient or an asymmetry that the structure's symmetry forbids. Where it makes a site's atoms differ, the largest is given. An NQR line leaves out the hyperfine field of that order, which would split it.", "The remaining notes are on the crystal's structure and ground state.", "r²SCAN can choose the wrong magnetic order, or give one to a crystal that really has none."], "caution": "The crystal's structure or ground state is in some doubt; see the notes after the results.", "values": {"sites": {"Sr": {"Vzz_1e21_V_per_m2": 5.16, "asymmetry": 0.67, "isotope": "87Sr", "quadrupole_coupling_size_MHz": 38.0, "highest_NQR_line_MHz": 6.11}, "As": {"Vzz_1e21_V_per_m2": 8.73, "asymmetry": 0.11, "Vzz_axis": "at 63° to its shortest bond (to Sr)", "isotope": "75As", "quadrupole_coupling_size_MHz": 65.6, "highest_NQR_line_MHz": 32.9}, "N": {"Vzz_1e21_V_per_m2": 7.52, "asymmetry": 0.05, "isotope": "14N", "quadrupole_coupling_size_MHz": 3.72, "highest_NQR_line_MHz": 2.83}}}, "structure": {"cell": {"a": 8.096, "b": 4.513, "c": 6.971, "beta": 114.45}, "sites": [["Sr", "4i", 0.2434, 0, 0.7512], ["As", "2a", 0, 0, 0], ["N", "4i", 0.4361, 0, 0.5208]], "relaxed_in": "r²SCAN", "starting_structure": "a calculated one from the Alexandria database"}, "ground_state": {"method": "r²SCAN", "program": "dft", "energy_above_hull_meV_per_atom": 84, "magnetic_order": "antiferromagnetic"}, "notes_on_the_results": {"notes": ["By Löwdin's projections, As's p orbital along the axis of Vzz holds 1.30 electrons, and the two across it 1.39 each on average. These counts move charge from anions to cations, so they compare only between sites with like neighbours, and to about 0.03 electron. In our tests an imbalance of under 0.2 electron followed the gradient poorly.", "The remaining notes are on the crystal's structure and ground state.", "In r²SCAN, a gap as narrow as this crystal's is often half the real one, or less."]}, "run_times": {"this_property": ["r²SCAN single point with electric field gradients (10 atoms, 392 k-points, spin-polarised): 14 s on 16 vCPUs (AMD EPYC).", "r²SCAN single point (10 atoms, 392 k-points, spin-polarised): 26 s on 16 vCPUs (AMD EPYC).", "Together these used 11 vCPU-minutes."]}}